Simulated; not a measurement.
{"formula": "Ca2CrVO7", "space_group": "Cm", "property": "surface energy and band edges", "of": {"face": "(1 1 0)", "terminations": ["O, with O at 0.49 Å and Cr at 1.27 Å beneath it as cut", "O, with V at 0.73 Å beneath it as cut"]}, "method": {"name": "r²SCAN+U (U = 1 eV on Cr and 1 eV on V) on a slab", "program": "dft"}, "notes": ["The cut breaks 7.0 Ca–O (2.32 to 2.34 Å) and 3.5 V–O (1.76 Å) bonds per nm², for the two new faces together.", "The slab's two sides differ, so its energy and stress are their means, and any pair of numbers is in the order of the terminations.", "With a U, the d or f electrons at a face may have several states, and no other was sought.", "The slab is bare and stoichiometric. A learned potential (PET-OMat) chose its cut.", "The remaining notes are on the crystal's structure and ground state.", "r²SCAN+U can choose the wrong magnetic order, or give one to a crystal that really has none."], "caution": "Some of these results are doubtful; see the notes after them.", "structure": {"cell": {"a": 7.193, "b": 9.232, "c": 4.946, "beta": 101.7}, "sites": [["Ca", "4b", 0, 0.1969, 0], ["Cr", "2a", 0.2704, 0, 0.5884], ["V", "2a", 0.7221, 0, 0.4153], ["O", "2a", 0.1197, 0, 0.2867], ["O", "2a", 0.4969, 0, 0.5042], ["O", "2a", 0.8853, 0, 0.7145], ["O", "4b", 0.2418, 0.3495, 0.226], ["O", "4b", 0.2611, 0.1479, 0.7846]], "relaxed_in": "r²SCAN+U (U = 1 eV on Cr and 1 eV on V)", "starting_structure": "a calculated one from the Open Quantum Materials Database", "slab": {"atoms": 33, "thickness_A": 16.8, "surface_cell": {"a": 4.95, "b": 5.85, "gamma": 82.8}}}, "values": {"mean_surface_energy_J_per_m2": null, "ionisation_energy_eV": null, "electron_affinity_eV": null}, "ground_state": {"method": "r²SCAN+U", "program": "dft", "energy_above_hull_meV_per_atom": 53, "magnetic_order": "ferromagnetic", "kind_of_order_is_decided_in_this_method": false}, "notes_on_the_results": {"notes": ["Those differ slightly, which adds to the error of any difference between the runs, and can by itself fail a check.", "As cut, the slab seems to have an electric field inside, from a polar cut or from charge that passes between its sides, and it wasn't relaxed. Another termination of this face needn't have one. Such a field tilts a slab's levels, and makes its energy depend on its thickness. So its figures are unreliable, and none is given as a value.", "The remaining notes are on the crystal's structure and ground state.", "The magnetic order is undecided, since the lowest states are too close to rank with confidence.", "The gap depends on the order: in r²SCAN+U and on the same k-points, another state, with opposed spins and no net moment, has a gap that is 0.23 eV wider.", "In our tests on oxides of tetravalent or pentavalent Cr, so narrow a gap in r²SCAN with a U was typically a quarter of HSE06's. So it may be several times too narrow, though the only one that we could set against measurement was too wide."], "on_the_method": {"known_error": "None applies, since it gives no value."}}, "run_times": {"this_property": ["The learned potential PET-OMat, first guess at the structure, which DFT may not use (11 atoms): 6 s on 4 vCPUs (AMD EPYC).", "The learned potential PET-OMat, screening and relaxations of candidate slabs, 5 runs (at most 96 atoms): from 73 s (1 face) to 8.0 min (14 faces) on 16 vCPUs (AMD EPYC), summing to 15 min.", "r²SCAN+U single point, 27 runs (spin-polarised): from 18 s (11 atoms, 176 k-points) to 30 min (88 atoms, 48 k-points, cell with vacuum) on 16 vCPUs (Intel Xeon), summing to 3.6 h.", "r²SCAN+U single point (33 atoms, 30 k-points, spin-polarised, cell with vacuum): 3.3 min on 16 vCPUs (Intel Xeon).", "r²SCAN+U single point (88 atoms, 48 k-points, spin-polarised, cell with vacuum): 56 min on 32 vCPUs (Intel Xeon).", "r²SCAN+U relaxation in a fixed cell, 16 runs (spin-polarised): from 32 s (11 atoms, 192 k-points, 6 steps) to 30 min (88 atoms, 24 k-points, cell with vacuum, 12 steps) on 16 vCPUs, summing to 2.6 h.", "r²SCAN+U single point with band energies, 4 runs (spin-polarised, cell with vacuum): from 4.1 min (55 atoms, 24 k-points, bands at 29 k-points) to 28 min (88 atoms, 48 k-points, bands at 17 k-points) on 16 vCPUs (Intel Xeon), summing to 67 min.", "r²SCAN+U single point with band energies, 2 runs (11 atoms, bands at 1 k-point, spin-polarised): 19 s (54 k-points) and 31 s (135 k-points) on 4 vCPUs (Intel Xeon).", "HSE06 single point with band energies (11 atoms, 54 k-points, bands at 3 k-points, spin-polarised): 52 s on 16 vCPUs (Intel Xeon).", "HSE06 single point, 2 runs (spin-polarised, cell with vacuum): 29 min (33 atoms, 12 k-points) and 2.7 h (44 atoms, 9 k-points) on 16 vCPUs (Intel Xeon).", "HSE06 single point, unfinished (55 atoms, 6 k-points, spin-polarised, cell with vacuum): 5.0 h on 16 vCPUs (Intel Xeon).", "Together these used 283 vCPU-hours.", "These runs were for 8 cuts of its faces together."]}}